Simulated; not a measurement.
{"formula": "Ca3AgGa2", "space_group": "Cmmm", "property": "orbital make-up of the electronic states", "method": {"name": "r²SCAN, with Löwdin's projections of the states", "program": "our DFT code", "known_error": "In our tests on 61 crystals, our DFT code and VASP agreed within 0.05 eV on a centre and 1 point on a share nine times in ten, but another choice of orbitals often changes a share by 10 to 60% of itself, and typically moves a centre by 0.1 eV, or by 0.3 for an early metal's d and 0.7 for a metal's p."}, "notes": ["Our DFT code projects the states on free atoms' orbitals, made orthogonal by Löwdin's method, and our own script averages over energy, so counts and shares are approximate.", "A shell's centre is the mean energy of the middle 80% of its filled states, over all its element's atoms, and its marks are the means around their 10% and 90% points. Its count includes its share of the bonds, so a formally empty shell has one too.", "Energies are from the Fermi level, and states are counted down to −12 eV, or −17 for Ga 4s and Ga 4p. A shell may have gaps between its marks, so its centre is a mean and needn't be a level. Weight in a distant band can pull a mark far out, and the centre too.", "Densities of states are of both spins, and are converged to about 5%, except beside narrow peaks and in dips. Those at the Fermi level are averaged over about 0.1 eV, so beside a steep edge they take in its tail.", "The rest of the states lies in shells that aren't named, such as most elements' outer s, or in no orbital, as between the atoms. Most metals' empty p shells aren't projected on, so their neighbours' counts and shares take in part of that weight.", "The empty d shell of Ca is projected on for the shares, and not for the counts.", "The d shell of Ca is wide enough to take in part of the neighbours' states, so its weight at the Fermi level can be too high."], "structure": {"cell": {"a": 5.182, "b": 15.577, "c": 3.646}, "sites": [["Ca", "2a", 0, 0, 0], ["Ca", "4i", 0, 0.3331, 0], ["Ag", "2c", 0.5, 0, 0.5], ["Ga", "4j", 0, 0.1681, 0.5]], "relaxed_in": "r²SCAN", "starting_structure": "a calculated one from the Alexandria database"}, "values": {"filled_shells": {"Ag 4d": {"electrons_per_atom": 9.9, "centre_eV": -4.93, "lower_mark_eV": -5.2, "upper_mark_eV": -4.7}, "Ga 4s": {"electrons_per_atom": 1.6, "centre_eV": -5.82, "lower_mark_eV": -7.1, "upper_mark_eV": -2.8}, "Ga 4p": {"electrons_per_atom": 2.9, "centre_eV": -1.43, "lower_mark_eV": -4.0, "upper_mark_eV": -0.3}}, "states_at_the_fermi_level_per_eV_per_atom": 0.53, "mean_states_per_eV_per_atom_in_ranges_from_the_fermi_level": {"−1.5 to 0 eV": 0.56, "−0.3 to 0 eV": 0.52, "0 to 0.3 eV": 0.53, "0 to 1.5 eV": 0.47}, "shares_at_the_fermi_level_percent": {"Ga 4p": 39, "Ca 3d": 39, "Ga 4s": 2, "Ag 4d": 1, "the rest": 19}, "states_at_the_fermi_level_per_eV_per_atom_of_its_element": {"Ca 3d": 0.41, "Ag 4d": 0.029, "Ga 4s": 0.036, "Ga 4p": 0.62}}, "ground_state": {"method": "r²SCAN", "program": "our DFT code", "energy_above_hull_meV_per_atom": 46, "magnetic_order": "none"}, "notes_on_the_results": {"notes": ["Within 1.5 eV of the Fermi level the density of states, per eV and atom and averaged over about 0.1 eV, is highest (0.78) at −1.05 eV. Within 1.5 eV of the Fermi level it is lowest (0.41) at −0.60 eV."]}, "run_times": {"this_property": ["Our DFT code, r²SCAN single point with density of states, 2 runs (6 atoms, 490 k-points, 3,528-point k-mesh for the density of states): 20 to 21 s each on 16 vCPUs (AMD EPYC).", "Of these, the runs added for the analysis of the shells (methods run: r²SCAN) used 5.3 vCPU-minutes.", "Of these, the runs added for the analysis of the Fermi level (methods run: r²SCAN) used 5.6 vCPU-minutes.", "A calculation may also rest on runs that weren't added for it."]}}